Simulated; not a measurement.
{"formula": "V4W3Al", "space_group": "Pmmm", "property": "Bader charges", "method": {"name": "r²SCAN, with Bader's analysis of the density", "program": "our DFT code", "known_error": "In our tests on over 100 crystals, our DFT code's and VASP's mean charges of an element differed by 0.01 e in the median, and by about 0.3 e at most, in perchlorates, where our DFT code's match a calculation with all the electrons."}, "notes": ["Sites are numbered by element in the order of the structure's list, and are given only where an element's atoms differ by 0.05 e or more.", "A Bader charge is not an oxidation state: in a salt it's usually smaller, and in an alloy it also counts how the atoms share the space.", "Our own script averages the atoms' charges, and gives any maximum of the density on a bond between two like atoms of a non-metal or metalloid to those atoms.", "Electrons between the atoms, as in an electride, count as an atom's unless the density has a maximum there.", "The values leave out spin–orbit coupling."], "caution": "The crystal's structure or ground state is in some doubt; see the notes after the results.", "structure": {"cell": {"a": 3.106, "b": 4.284, "c": 8.651}, "sites": [["V", "1a", 0, 0, 0], ["V", "1c", 0, 0, 0.5], ["V", "2r", 0, 0.5, 0.246], ["W", "1f", 0.5, 0.5, 0], ["W", "2s", 0.5, 0, 0.2578], ["Al", "1h", 0.5, 0.5, 0.5]], "relaxed_in": "r²SCAN", "starting_structure": "a calculated one from the Alexandria database"}, "values": {"mean_charges_e": {"V": 0.66, "W": -0.95, "Al": 0.2}, "charges_of_unlike_sites_e": {"V1": 0.78, "V2": 0.51, "V3": 0.68, "W1": -0.8, "W2": -1.02}, "mean_basin_volumes_Å3": {"V": 10.8, "W": 19.7, "Al": 12.8}}, "ground_state": {"method": "r²SCAN", "program": "our DFT code", "energy_above_hull_meV_per_atom": 51, "magnetic_order": "antiferromagnetic", "kind_of_order_is_decided_in_this_method": false}, "notes_on_the_results": {"notes": ["The remaining notes are on the crystal's structure and ground state.", "The magnetic order is undecided, since the lowest states are too close to rank with confidence. Only some starts reach its moments, and DFT often gives such a metal moments that the real one lacks, so this one's may not be real."]}, "run_times": {"this_property": ["Our DFT code, r²SCAN single point with Bader charges (16 atoms, 384 k-points, spin-polarised): 68 s on 16 vCPUs (AMD EPYC)."]}}